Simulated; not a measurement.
{"formula": "LiGd4CuO8", "space_group": "Cmmm", "property": "effective masses", "method": {"name": "r²SCAN without spin–orbit coupling or phonons, as the bare bands' conductivity masses, averaged over each edge's carriers at 300 K", "program": "The DFT code and BoltzTraP2 26.3.1", "known_error": "We have no test on magnets, whose masses depend strongly on the functional."}, "notes": ["A carrier's mass is the harmonic mean over directions.", "The distance to the next band is the least at one k-point, among the states within 0.1 eV of the edge.", "Spin–orbit coupling on its heavy atoms can change the masses markedly.", "The moments are held in their order, which a real crystal may have lost at 300 K. Another order, even of nearly the same energy, can halve or double a heavy mass.", "Values are capped at 50 mₑ. A heavier mass is only rough, and the interpolation's noise can make it far too light.", "Coordinates of k are in the reciprocal axes of the conventional cell.", "The remaining notes are on the crystal's structure and ground state.", "r²SCAN can choose the wrong magnetic order, or give one to a crystal that really has none."], "caution": "Some of these results are doubtful; see the notes after them.", "structure": {"cell": {"a": 5.479, "b": 11.816, "c": 5.479}, "sites": [["Li", "2a", 0, 0, 0], ["Gd", "4i", 0, 0.3511, 0], ["Gd", "4j", 0, 0.1494, 0.5], ["Cu", "2c", 0.5, 0, 0.5], ["O", "8m", 0.25, 0.25, 0.2491], ["O", "8o", 0.2617, 0, 0.262]], "relaxed_in": "r²SCAN", "starting_structure": "a calculated one, made by putting other elements into a structure from the Materials Project or the Crystallography Open Database and relaxing it with the learned potential PET-OMat"}, "values": {"electron_mass_mₑ": 1.5, "electron_masses_by_direction_mₑ": {"along a": 1.0, "along c": 1.0, "along b": "over 50"}, "electron_density_of_states_mass_mₑ": 3.7, "effective_density_of_conduction_states_at_300_K_per_cm3": 1.8e+20, "conduction_bottom_at": "zone-boundary point k = (0.5, 0.5, 0.5)", "distance_to_the_next_conduction_band_of_its_spin_eV": 3.81, "hole_mass_mₑ": 1.3, "hole_masses_by_direction_mₑ": {"along a": 0.9, "along c": 0.9, "along b": "over 50"}, "hole_density_of_states_mass_mₑ": 3.4, "effective_density_of_valence_states_at_300_K_per_cm3": 1.6e+20, "valence_top_at": "zone-boundary point k = (0, 1, 0)", "distance_to_the_next_valence_band_of_its_spin_eV": 0.19}, "ground_state": {"method": "r²SCAN", "program": "dft", "energy_above_hull_meV_per_atom": 11, "magnetic_order": "antiferromagnetic"}, "notes_on_the_results": {"notes": ["Electrons, whose edge lies at the zone-boundary point k = (0.5, 0.5, 0.5): 1.00 mₑ along a, 1.00 along c and 500 along b, with a harmonic mean of 1.49. Their density-of-states mass, with all bands and valleys, is 3.65 mₑ. At the edge's own wavevector, the next band of its spin lies 3.97 eV higher. Among the states within 0.1 eV of the edge, that vertical distance falls to about 3.81 eV.", "Holes, whose edge lies at the zone-boundary point k = (0, 1, 0): 0.90 mₑ along a, 0.90 along c and 630 along b, with a harmonic mean of 1.35. Their density-of-states mass, with all bands and valleys, is 3.41 mₑ. At the edge's own wavevector, the next band of its spin lies 0.47 eV lower. Among the states within 0.1 eV of the edge, that vertical distance falls to about 0.19 eV.", "HSE06 puts the valence top at Γ, so the holes' masses may differ from these.", "The gap of these bands, 0.64 eV, is well under HSE06's, 1.94, but HSE06 can overstate the gaps of such compounds, so either may be the nearer.", "The remaining notes are on the crystal's structure and ground state.", "At its size, the gap in r²SCAN is typically 20 to 40% too narrow, by our tests, and can be under half the real one."]}, "run_times": {"this_property": ["r²SCAN single point with band energies, 6 runs (14 atoms, 200 k-points, spin-polarised): from 22 s (bands at 2 k-points) to 67 s (bands at 287 k-points) on 16 vCPUs, summing to 4.7 min.", "BoltzTraP2, band interpolation and Boltzmann transport (14 atoms, 8 bands, 559 irreducible k-points): 6 s on 4 vCPUs (Intel Xeon).", "Together these used 76 vCPU-minutes."]}}